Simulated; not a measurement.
{"series": "NH₃ splitting across the bonds of hydrogenated amorphous silicon nitride (SiN:H) with 20% H", "what_changes": "the bond", "about": "These values are gathered from the members' own records, and the series may have further members that aren't given here. A pair of members is compared in the methods that have both. The methods disagree on it if two put it in opposite orders, each by more than any stated margin, and it's otherwise too close to tell if one is within that margin. Signs are counted likewise. A percentage is null where the mean size is within the margin. Agreement between methods doesn't show that they're right.", "quantities": [{"quantity": "the lowest top over the free gas, in eV", "methods_and_checks": ["Plane-wave PAW DFT in VASP 6.6.1, at Γ, in periodic amorphous cells with no surface, which a learned potential quenched or annealed and DFT relaxed. The learned potential PET-MAD searched the bonds, and r²SCAN+rVV10 repeated a few. The other methods are single points at its structures. A molecule H–Y splits across a bond M–X, to give M–Y and X–H. It reacts, with no second one to help it, and energies have no zero-point term. A top is a path's highest saddle, and its barrier counts from the lowest minimum found before it, inside the film. A lowest value is among the few bonds that DFT repeated, and a typical one is a mean over about three near the potential's median. Energies over the free gas include the strain of making room in a cell of fixed volume, which a surface would spare, and which can outweigh the bonds' own energies in a dense film or for a large molecule. At a metal, Y usually ends among several cations, of which M is only one and needn't be the nearest, so a film's different bonds can give much the same products. In a silicate X may have no second Si, so that the reaction there cuts no bridge between two Si. These reactions missed our thin check against measurements: the lowest energies of reaction were about 1.1 eV (530%) too low, the measured ones lay between our lowest and typical ones, and one of three orders was wrong. In small molecules all four functionals put such tops about 0.2 eV (15%) under CCSD(T)'s, so their agreement doesn't bound the error. A typical value is also unsure by about 0.2 eV (11 to 27%), from the choice of bonds. In films with a metal, a harder search moved values by up to 0.4 eV (about half their size), and a large molecule's typical ones by far more."], "members": [{"member": "Si–H", "r²SCAN+rVV10": 0.77, "r²SCAN": 1.07, "rev-vdW-DF2": 0.78, "PBE0-D3(BJ)": 0.77}, {"member": "Si–N", "note": "With the gas taken from the path's start, the film relaxes to a form 0.13 eV over its first, so energies over the bare film may be too high by as much, and the barrier off by as much.", "r²SCAN+rVV10": 0.16, "r²SCAN": 0.43, "rev-vdW-DF2": 0.32, "PBE0-D3(BJ)": 0.09}], "agreement": {"margin": 0.1, "all methods": {"on_each_member's_sign": {"agree": 1, "disagree": 0, "too_close_to_tell": 1}, "on_each_pair's_order": {"agree": 1, "disagree": 0}}, "r²SCAN against r²SCAN+rVV10": {"on_each_member's_sign": {"agree": 2, "disagree": 0}, "on_each_pair's_order": {"agree": 1, "disagree": 0}, "mean_difference": 0.285, "mean_absolute_difference_as_percent_of_the_mean_size": 61.3, "mean_absolute_difference_in_changes_between_members_as_percent_of_their_mean_size": 4.9}, "rev-vdW-DF2 against r²SCAN+rVV10": {"on_each_member's_sign": {"agree": 2, "disagree": 0}, "on_each_pair's_order": {"agree": 1, "disagree": 0}, "mean_difference": 0.085, "mean_absolute_difference_as_percent_of_the_mean_size": 18.3, "mean_absolute_difference_in_changes_between_members_as_percent_of_their_mean_size": 24.6}, "PBE0-D3(BJ) against r²SCAN+rVV10": {"on_each_member's_sign": {"agree": 1, "disagree": 0, "too_close_to_tell": 1}, "on_each_pair's_order": {"agree": 1, "disagree": 0}, "mean_difference": -0.035, "mean_absolute_difference_as_percent_of_the_mean_size": 7.5, "mean_absolute_difference_in_changes_between_members_as_percent_of_their_mean_size": 11.5}}}, {"quantity": "the barrier at the bond with the lowest top, in eV", "methods_and_checks": ["Plane-wave PAW DFT in VASP 6.6.1, at Γ, in periodic amorphous cells with no surface, which a learned potential quenched or annealed and DFT relaxed. The learned potential PET-MAD searched the bonds, and r²SCAN+rVV10 repeated a few. The other methods are single points at its structures. A molecule H–Y splits across a bond M–X, to give M–Y and X–H. It reacts, with no second one to help it, and energies have no zero-point term. A top is a path's highest saddle, and its barrier counts from the lowest minimum found before it, inside the film. A lowest value is among the few bonds that DFT repeated, and a typical one is a mean over about three near the potential's median. Energies over the free gas include the strain of making room in a cell of fixed volume, which a surface would spare, and which can outweigh the bonds' own energies in a dense film or for a large molecule. At a metal, Y usually ends among several cations, of which M is only one and needn't be the nearest, so a film's different bonds can give much the same products. In a silicate X may have no second Si, so that the reaction there cuts no bridge between two Si. These reactions missed our thin check against measurements: the lowest energies of reaction were about 1.1 eV (530%) too low, the measured ones lay between our lowest and typical ones, and one of three orders was wrong. In small molecules all four functionals put such tops about 0.2 eV (15%) under CCSD(T)'s, so their agreement doesn't bound the error. A typical value is also unsure by about 0.2 eV (11 to 27%), from the choice of bonds. In films with a metal, a harder search moved values by up to 0.4 eV (about half their size), and a large molecule's typical ones by far more."], "members": [{"member": "Si–H", "r²SCAN+rVV10": 1.43, "r²SCAN": 1.48, "rev-vdW-DF2": 1.42, "PBE0-D3(BJ)": 1.45}, {"member": "Si–N", "note": "With the gas taken from the path's start, the film relaxes to a form 0.13 eV over its first, so energies over the bare film may be too high by as much, and the barrier off by as much.", "r²SCAN+rVV10": 0.67, "r²SCAN": 0.65, "rev-vdW-DF2": 0.74, "PBE0-D3(BJ)": 0.64}], "agreement": {"margin": 0.1, "all methods": {"on_each_member's_sign": {"agree": 2, "disagree": 0}, "on_each_pair's_order": {"agree": 1, "disagree": 0}}, "r²SCAN against r²SCAN+rVV10": {"on_each_member's_sign": {"agree": 2, "disagree": 0}, "on_each_pair's_order": {"agree": 1, "disagree": 0}, "mean_difference": 0.015, "mean_absolute_difference_as_percent_of_the_mean_size": 3.3, "mean_absolute_difference_in_changes_between_members_as_percent_of_their_mean_size": 9.2}, "rev-vdW-DF2 against r²SCAN+rVV10": {"on_each_member's_sign": {"agree": 2, "disagree": 0}, "on_each_pair's_order": {"agree": 1, "disagree": 0}, "mean_difference": 0.03, "mean_absolute_difference_as_percent_of_the_mean_size": 3.8, "mean_absolute_difference_in_changes_between_members_as_percent_of_their_mean_size": 10.5}, "PBE0-D3(BJ) against r²SCAN+rVV10": {"on_each_member's_sign": {"agree": 2, "disagree": 0}, "on_each_pair's_order": {"agree": 1, "disagree": 0}, "mean_difference": -0.005, "mean_absolute_difference_as_percent_of_the_mean_size": 2.4, "mean_absolute_difference_in_changes_between_members_as_percent_of_their_mean_size": 6.6}}}, {"quantity": "the lowest energy of reaction, in eV", "methods_and_checks": ["Plane-wave PAW DFT in VASP 6.6.1, at Γ, in periodic amorphous cells with no surface, which a learned potential quenched or annealed and DFT relaxed. The learned potential PET-MAD searched the bonds, and r²SCAN+rVV10 repeated a few. The other methods are single points at its structures. A molecule H–Y splits across a bond M–X, to give M–Y and X–H. It reacts, with no second one to help it, and energies have no zero-point term. A top is a path's highest saddle, and its barrier counts from the lowest minimum found before it, inside the film. A lowest value is among the few bonds that DFT repeated, and a typical one is a mean over about three near the potential's median. Energies over the free gas include the strain of making room in a cell of fixed volume, which a surface would spare, and which can outweigh the bonds' own energies in a dense film or for a large molecule. At a metal, Y usually ends among several cations, of which M is only one and needn't be the nearest, so a film's different bonds can give much the same products. In a silicate X may have no second Si, so that the reaction there cuts no bridge between two Si. These reactions missed our thin check against measurements: the lowest energies of reaction were about 1.1 eV (530%) too low, the measured ones lay between our lowest and typical ones, and one of three orders was wrong. In small molecules all four functionals put such tops about 0.2 eV (15%) under CCSD(T)'s, so their agreement doesn't bound the error. A typical value is also unsure by about 0.2 eV (11 to 27%), from the choice of bonds. In films with a metal, a harder search moved values by up to 0.4 eV (about half their size), and a large molecule's typical ones by far more."], "members": [{"member": "Si–H", "r²SCAN+rVV10": -0.93, "r²SCAN": -0.75, "rev-vdW-DF2": -0.9, "PBE0-D3(BJ)": -0.87}, {"member": "Si–N", "note": "With the gas taken from the path's start, the film relaxes to a form 0.13 eV over its first, so energies over the bare film may be too high by as much, and the barrier off by as much.", "r²SCAN+rVV10": -1.04, "r²SCAN": -0.78, "rev-vdW-DF2": -0.75, "PBE0-D3(BJ)": -1.16}], "agreement": {"margin": 0.1, "all methods": {"on_each_member's_sign": {"agree": 2, "disagree": 0}, "on_each_pair's_order": {"agree": 0, "disagree": 1}}, "r²SCAN against r²SCAN+rVV10": {"on_each_member's_sign": {"agree": 2, "disagree": 0}, "on_each_pair's_order": {"agree": 0, "disagree": 0, "too_close_to_tell": 1}, "mean_difference": 0.22, "mean_absolute_difference_as_percent_of_the_mean_size": 22.3, "mean_absolute_difference_in_changes_between_members_as_percent_of_their_mean_size": 72.7}, "rev-vdW-DF2 against r²SCAN+rVV10": {"on_each_member's_sign": {"agree": 2, "disagree": 0}, "on_each_pair's_order": {"agree": 0, "disagree": 1}, "mean_difference": 0.16, "mean_absolute_difference_as_percent_of_the_mean_size": 16.2, "mean_absolute_difference_in_changes_between_members_as_percent_of_their_mean_size": 236.4}, "PBE0-D3(BJ) against r²SCAN+rVV10": {"on_each_member's_sign": {"agree": 2, "disagree": 0}, "on_each_pair's_order": {"agree": 1, "disagree": 0}, "mean_difference": -0.03, "mean_absolute_difference_as_percent_of_the_mean_size": 9.1, "mean_absolute_difference_in_changes_between_members_as_percent_of_their_mean_size": 163.6}}}, {"quantity": "a typical top over the free gas, in eV", "methods_and_checks": ["Plane-wave PAW DFT in VASP 6.6.1, at Γ, in periodic amorphous cells with no surface, which a learned potential quenched or annealed and DFT relaxed. The learned potential PET-MAD searched the bonds, and r²SCAN+rVV10 repeated a few. The other methods are single points at its structures. A molecule H–Y splits across a bond M–X, to give M–Y and X–H. It reacts, with no second one to help it, and energies have no zero-point term. A top is a path's highest saddle, and its barrier counts from the lowest minimum found before it, inside the film. A lowest value is among the few bonds that DFT repeated, and a typical one is a mean over about three near the potential's median. Energies over the free gas include the strain of making room in a cell of fixed volume, which a surface would spare, and which can outweigh the bonds' own energies in a dense film or for a large molecule. At a metal, Y usually ends among several cations, of which M is only one and needn't be the nearest, so a film's different bonds can give much the same products. In a silicate X may have no second Si, so that the reaction there cuts no bridge between two Si. These reactions missed our thin check against measurements: the lowest energies of reaction were about 1.1 eV (530%) too low, the measured ones lay between our lowest and typical ones, and one of three orders was wrong. In small molecules all four functionals put such tops about 0.2 eV (15%) under CCSD(T)'s, so their agreement doesn't bound the error. A typical value is also unsure by about 0.2 eV (11 to 27%), from the choice of bonds. In films with a metal, a harder search moved values by up to 0.4 eV (about half their size), and a large molecule's typical ones by far more."], "members": [{"member": "Si–H", "note": "It's over 3 bonds. A doubt at one of them: With the gas taken from the path's start, the film relaxes to a form 0.11 eV over its first, so energies over the bare film may be too high by as much, and the barrier off by as much.", "r²SCAN+rVV10": 1.84, "r²SCAN": 2.13, "rev-vdW-DF2": 1.84, "PBE0-D3(BJ)": 1.79}, {"member": "Si–N", "note": "It's over 3 bonds. M and X stay bonded at 3 of them.", "r²SCAN+rVV10": 3.35, "r²SCAN": 3.64, "rev-vdW-DF2": 3.35, "PBE0-D3(BJ)": 3.18}], "agreement": {"margin": 0.1, "all methods": {"on_each_member's_sign": {"agree": 2, "disagree": 0}, "on_each_pair's_order": {"agree": 1, "disagree": 0}}, "r²SCAN against r²SCAN+rVV10": {"on_each_member's_sign": {"agree": 2, "disagree": 0}, "on_each_pair's_order": {"agree": 1, "disagree": 0}, "mean_difference": 0.29, "mean_absolute_difference_as_percent_of_the_mean_size": 11.2, "mean_absolute_difference_in_changes_between_members_as_percent_of_their_mean_size": 0.0}, "rev-vdW-DF2 against r²SCAN+rVV10": {"on_each_member's_sign": {"agree": 2, "disagree": 0}, "on_each_pair's_order": {"agree": 1, "disagree": 0}, "mean_difference": 0.0, "mean_absolute_difference_as_percent_of_the_mean_size": 0.0, "mean_absolute_difference_in_changes_between_members_as_percent_of_their_mean_size": 0.0}, "PBE0-D3(BJ) against r²SCAN+rVV10": {"on_each_member's_sign": {"agree": 2, "disagree": 0}, "on_each_pair's_order": {"agree": 1, "disagree": 0}, "mean_difference": -0.11, "mean_absolute_difference_as_percent_of_the_mean_size": 4.2, "mean_absolute_difference_in_changes_between_members_as_percent_of_their_mean_size": 7.9}}}, {"quantity": "a typical barrier, in eV", "methods_and_checks": ["Plane-wave PAW DFT in VASP 6.6.1, at Γ, in periodic amorphous cells with no surface, which a learned potential quenched or annealed and DFT relaxed. The learned potential PET-MAD searched the bonds, and r²SCAN+rVV10 repeated a few. The other methods are single points at its structures. A molecule H–Y splits across a bond M–X, to give M–Y and X–H. It reacts, with no second one to help it, and energies have no zero-point term. A top is a path's highest saddle, and its barrier counts from the lowest minimum found before it, inside the film. A lowest value is among the few bonds that DFT repeated, and a typical one is a mean over about three near the potential's median. Energies over the free gas include the strain of making room in a cell of fixed volume, which a surface would spare, and which can outweigh the bonds' own energies in a dense film or for a large molecule. At a metal, Y usually ends among several cations, of which M is only one and needn't be the nearest, so a film's different bonds can give much the same products. In a silicate X may have no second Si, so that the reaction there cuts no bridge between two Si. These reactions missed our thin check against measurements: the lowest energies of reaction were about 1.1 eV (530%) too low, the measured ones lay between our lowest and typical ones, and one of three orders was wrong. In small molecules all four functionals put such tops about 0.2 eV (15%) under CCSD(T)'s, so their agreement doesn't bound the error. A typical value is also unsure by about 0.2 eV (11 to 27%), from the choice of bonds. In films with a metal, a harder search moved values by up to 0.4 eV (about half their size), and a large molecule's typical ones by far more."], "members": [{"member": "Si–H", "note": "It's over 3 bonds. A doubt at one of them: With the gas taken from the path's start, the film relaxes to a form 0.11 eV over its first, so energies over the bare film may be too high by as much, and the barrier off by as much.", "r²SCAN+rVV10": 2.21, "r²SCAN": 2.24, "rev-vdW-DF2": 2.11, "PBE0-D3(BJ)": 2.22}, {"member": "Si–N", "note": "It's over 3 bonds. M and X stay bonded at 3 of them.", "r²SCAN+rVV10": 3.18, "r²SCAN": 3.19, "rev-vdW-DF2": 3.05, "PBE0-D3(BJ)": 3.09}], "agreement": {"margin": 0.1, "all methods": {"on_each_member's_sign": {"agree": 2, "disagree": 0}, "on_each_pair's_order": {"agree": 1, "disagree": 0}}, "r²SCAN against r²SCAN+rVV10": {"on_each_member's_sign": {"agree": 2, "disagree": 0}, "on_each_pair's_order": {"agree": 1, "disagree": 0}, "mean_difference": 0.02, "mean_absolute_difference_as_percent_of_the_mean_size": 0.7, "mean_absolute_difference_in_changes_between_members_as_percent_of_their_mean_size": 2.1}, "rev-vdW-DF2 against r²SCAN+rVV10": {"on_each_member's_sign": {"agree": 2, "disagree": 0}, "on_each_pair's_order": {"agree": 1, "disagree": 0}, "mean_difference": -0.115, "mean_absolute_difference_as_percent_of_the_mean_size": 4.3, "mean_absolute_difference_in_changes_between_members_as_percent_of_their_mean_size": 3.1}, "PBE0-D3(BJ) against r²SCAN+rVV10": {"on_each_member's_sign": {"agree": 2, "disagree": 0}, "on_each_pair's_order": {"agree": 1, "disagree": 0}, "mean_difference": -0.04, "mean_absolute_difference_as_percent_of_the_mean_size": 1.9, "mean_absolute_difference_in_changes_between_members_as_percent_of_their_mean_size": 10.3}}}, {"quantity": "a typical energy of reaction, in eV", "methods_and_checks": ["Plane-wave PAW DFT in VASP 6.6.1, at Γ, in periodic amorphous cells with no surface, which a learned potential quenched or annealed and DFT relaxed. The learned potential PET-MAD searched the bonds, and r²SCAN+rVV10 repeated a few. The other methods are single points at its structures. A molecule H–Y splits across a bond M–X, to give M–Y and X–H. It reacts, with no second one to help it, and energies have no zero-point term. A top is a path's highest saddle, and its barrier counts from the lowest minimum found before it, inside the film. A lowest value is among the few bonds that DFT repeated, and a typical one is a mean over about three near the potential's median. Energies over the free gas include the strain of making room in a cell of fixed volume, which a surface would spare, and which can outweigh the bonds' own energies in a dense film or for a large molecule. At a metal, Y usually ends among several cations, of which M is only one and needn't be the nearest, so a film's different bonds can give much the same products. In a silicate X may have no second Si, so that the reaction there cuts no bridge between two Si. These reactions missed our thin check against measurements: the lowest energies of reaction were about 1.1 eV (530%) too low, the measured ones lay between our lowest and typical ones, and one of three orders was wrong. In small molecules all four functionals put such tops about 0.2 eV (15%) under CCSD(T)'s, so their agreement doesn't bound the error. A typical value is also unsure by about 0.2 eV (11 to 27%), from the choice of bonds. In films with a metal, a harder search moved values by up to 0.4 eV (about half their size), and a large molecule's typical ones by far more."], "members": [{"member": "Si–H", "note": "It's over 3 bonds. A doubt at one of them: With the gas taken from the path's start, the film relaxes to a form 0.11 eV over its first, so energies over the bare film may be too high by as much, and the barrier off by as much.", "r²SCAN+rVV10": -0.42, "r²SCAN": -0.25, "rev-vdW-DF2": -0.33, "PBE0-D3(BJ)": -0.38}, {"member": "Si–N", "note": "It's over 3 bonds. M and X stay bonded at 3 of them.", "r²SCAN+rVV10": 2.38, "r²SCAN": 2.67, "rev-vdW-DF2": 2.4, "PBE0-D3(BJ)": 2.2}], "agreement": {"margin": 0.1, "all methods": {"on_each_member's_sign": {"agree": 2, "disagree": 0}, "on_each_pair's_order": {"agree": 1, "disagree": 0}}, "r²SCAN against r²SCAN+rVV10": {"on_each_member's_sign": {"agree": 2, "disagree": 0}, "on_each_pair's_order": {"agree": 1, "disagree": 0}, "mean_difference": 0.23, "mean_absolute_difference_as_percent_of_the_mean_size": 16.4, "mean_absolute_difference_in_changes_between_members_as_percent_of_their_mean_size": 4.3}, "rev-vdW-DF2 against r²SCAN+rVV10": {"on_each_member's_sign": {"agree": 2, "disagree": 0}, "on_each_pair's_order": {"agree": 1, "disagree": 0}, "mean_difference": 0.055, "mean_absolute_difference_as_percent_of_the_mean_size": 3.9, "mean_absolute_difference_in_changes_between_members_as_percent_of_their_mean_size": 2.5}, "PBE0-D3(BJ) against r²SCAN+rVV10": {"on_each_member's_sign": {"agree": 2, "disagree": 0}, "on_each_pair's_order": {"agree": 1, "disagree": 0}, "mean_difference": -0.07, "mean_absolute_difference_as_percent_of_the_mean_size": 7.9, "mean_absolute_difference_in_changes_between_members_as_percent_of_their_mean_size": 7.9}}}]}